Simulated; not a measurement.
{"formula": "Cs3LiTi7O16", "space_group": "P1", "property": "point defect", "of": {"defect": "interstitial Cs"}, "method": {"name": "HSE06 supercell at one k-point, with the atoms held where r²SCAN left them after a search in PBEsol, and corrected for its size", "program": "VASP 6.6.1, with our DFT code for the band gap and the permittivities, and pydefect 0.10.1 for the correction"}, "notes": ["Charges from +1 to −1 were calculated, in a supercell of 81 atoms whose images lie 10.3 Å apart. There, at one mean-value k-point, away from Γ, VASP relaxed six defect structures with PBEsol, and then, with r²SCAN, the best at each charge that the defect held. A relaxation stops, often at its first step in the second functional, once it is predicted to gain under 4 meV more in the first or 8 meV in the second, and that gain is counted. One that runs out of steps may have up to 50 meV left. The size correction (after Kumagai and Oba) uses a static permittivity of 9 to 55 by axis.", "Only its likeliest places were calculated, so a lower one may have been missed. Only the nearest neighbours are listed, so longer bonds may be left out.", "In such a compound of Ti, HSE06's gap may be too wide as well as too narrow, and the levels' depths err with it.", "The remaining notes are on the crystal's structure and ground state.", "In a wide-gap oxide of Ti, V, Nb, Ta, Mo or W, the gap in r²SCAN is typically 0 to 15% below the measured edge of absorption, by our tests."], "caution": "The crystal's structure or ground state is in some doubt; see the notes after the results.", "structure": {"cell": {"a": 7.06, "b": 7.089, "c": 8.819, "alpha": 103.73, "beta": 89.93, "gamma": 114.7}, "sites": [["Cs", "1a", 0, 0, 0], ["Cs", "1a", 0.311, 0.6888, 1.0077], ["Cs", "1a", 0.6946, 0.318, 1.0157], ["Li", "1a", 0.0445, 0.6405, 0.3747], ["Ti", "1a", -0.0431, 0.3567, 0.6179], ["Ti", "1a", 0.2035, 0.0981, 0.6194], ["Ti", "1a", 0.285, 0.3971, 0.3735], ["Ti", "1a", 0.449, 0.8498, 0.6183], ["Ti", "1a", 0.5464, 0.145, 0.3906], ["Ti", "1a", 0.7107, 0.6037, 0.6191], ["Ti", "1a", 0.803, 0.8811, 0.3741], ["O", "1a", 0.0545, 0.1639, 0.4429], ["O", "1a", 0.1521, 0.4391, 0.2325], ["O", "1a", 0.0967, 0.272, 0.752], ["O", "1a", 0.2063, 0.5736, 0.5653], ["O", "1a", 0.3134, 0.9241, 0.4522], ["O", "1a", 0.3347, 1.0096, 0.7559], ["O", "1a", 0.3989, 0.2137, 0.2563], ["O", "1a", 0.4502, 0.3349, 0.5756], ["O", "1a", 0.5532, 0.6628, 0.4389], ["O", "1a", 0.6023, 0.7772, 0.7509], ["O", "1a", 0.6567, 0.9834, 0.2566], ["O", "1a", 0.6967, 0.0887, 0.5751], ["O", "1a", 0.7976, 0.4111, 0.4523], ["O", "1a", 0.8911, 0.7357, 0.233], ["O", "1a", 0.8667, 0.5418, 0.7556], ["O", "1a", 0.9388, 0.8413, 0.565]], "relaxed_in": "r²SCAN", "starting_structure": "a guess, made by putting other elements into another crystal's structure, and relaxing or resizing it with learned potentials"}, "values": {"host_band_gap_eV": 4.56, "stable_charges": [1, 0], "further_charges_may_be_stable": true, "transition_levels": [{"charges": "+1/0", "above_valence_band_eV": 3.81, "below_conduction_band_eV": 0.75}]}, "ground_state": {"method": "r²SCAN", "program": "our DFT code", "energy_above_hull_meV_per_atom": 0, "magnetic_order": "none"}, "notes_on_the_results": {"notes": ["VASP then ran HSE06 on two of the defect's structures and on the perfect cell, with the atoms held. Those are the states that were stable in r²SCAN or might become so, and the hybrid hasn't tested any other charge. The valence-band top is the perfect cell's highest level, moved by r²SCAN's step from its k-point to the true top, and the gap of 4.6 eV is HSE06's by our DFT code.", "As the Fermi level rises through the gap, the defect's charge goes from +1 to 0. (+1/0) lies 3.81 eV above the valence-band top and 0.75 eV below the conduction-band bottom. No negative state was found to be stable in the gap (but no starting structure put a second electron into the first one's distortion).", "Counting from the valence-band top, the study from r²SCAN's energies, in the same gap, has (+1/0) at 3.82 eV. That study's energy at a charge of 0 isn't plain r²SCAN's, whose self-interaction tends to spread a carrier. The trapped electron's energy is taken from its orbital, as calculated in the same structure without that carrier.", "At a charge of +1, it has 6 O at 2.85 to 3.34 Å, 2 Cs at 3.14 to 3.22 Å and 2 Ti at 3.42 Å, and 2 Cs atoms have moved 0.8 to 1.0 Å away from it. At a charge of 0, with one unpaired electron and 86% of the atoms' spin on one Ti, it has 5 O at 2.81 to 3.07 Å, 2 Cs at 3.16 to 3.21 Å and 1 Ti at 3.37 Å, and 2 Cs atoms have moved 0.8 to 0.9 Å away from it.", "With self-interaction taken out, the study in r²SCAN traps an electron 0.74 eV from the conduction-band bottom, at a charge of 0. Methods can differ by half an eV or more on such a carrier, even on one structure.", "The remaining notes are on the crystal's structure and ground state.", "The crystal's relaxation moved far from the starting structure."], "on_the_method": {"known_error": "This sort of defect wasn't checked systematically, but donors' levels deeper than 0.1 eV were 0.3 eV from measured ones on average, and anion vacancies' 0.5 eV."}}, "run_times": {"this_property": ["Our DFT code, r²SCAN single point (27 atoms, 24 k-points): 28 s on 4 vCPUs (Intel Xeon).", "Our DFT code, HSE06 single point with band energies (27 atoms, 18 k-points, bands at 4 k-points): 3.1 min on 16 vCPUs (Intel Xeon).", "Our DFT code, r²SCAN single point with band energies (27 atoms, 48 k-points, bands at 4 k-points): 10 s on 16 vCPUs (AMD EPYC).", "Our DFT code, r²SCAN DFPT Γ-point phonons, permittivity and Born charges with their ground state (27 atoms, 24 k-points, further k-points of its own for the field's response): 76 s on 16 vCPUs (AMD EPYC).", "pydefect, finite-size charge corrections, 11 runs: 2 to 7 s each on 4 vCPUs (AMD EPYC), summing to 44 s.", "Its runs, timed or not, include those on the perfect crystal, and the semilocal search for the defect's structures."]}}